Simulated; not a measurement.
{"series": "A molecule breaks one of a surface atom's bonds (the etchant: H₂O; the proton's relay: none; the surface: β-Si₃N₄(0001) with 6.0 NH₂ and 6.0 NH per nm²; the site: 1; the atom's end groups: (OH); the atom's bonds to the solid: 3; the kind of bond: one to the solid)", "what_changes": "the bond", "about": "These values are gathered from the members' own records, and the series may have further members that aren't given here. A pair of members is compared in the methods that have both. The methods disagree on it if two put it in opposite orders, each by more than any stated margin, and it's otherwise too close to tell if one is within that margin. Signs are counted likewise. A percentage is null where the mean size is within the margin. Agreement between methods doesn't show that they're right.", "quantities": [{"quantity": "the barrier from the lowest earlier minimum on the surface to the saddle, in eV", "methods_and_checks": ["Plane-wave PAW DFT on slabs in VASP 6.6.1, with no zero-point terms. A learned potential proposed the structures, r²SCAN+rVV10 converged them, and any other method is a single point on those. Where 17 saddles from the same search were set against experiments, mostly for small molecules on silicon and metals, r²SCAN+rVV10's energy from the gas was off by 0.38 eV on average (70% of their mean size), and too low in 16. Against seven measured activation energies of eliminations from silanes, halodisilanes and germanes in the gas, r²SCAN+rVV10 with zero-point terms was off by 0.18 eV on average (8%), and missed our mark on the changes between like reactions (0.28 eV off, or about 100% of their mean size). On those molecules ωB97M-V (7%) and CCSD(T) (5%) met our marks. The highest step of one atom's removal didn't predict the measured activation energies of eight whole etches of Si and SiO₂, and missed our mark. Three of those, all by halogens or their atoms, had a stage for which no path to a stable product was found, and the other five were off by 0.8 eV on average (about 80%). These checks, and any counts of repeated searches, are from calculations in our DFT code, another code. The quickest 26 of 28 steps that were searched afresh in both codes had the same sort of outcome, though in one a search found only a part of the path. Their r²SCAN+rVV10 barriers and other energies differed by a mean 0.018 eV (under 2%), and by at most 0.05 eV but for two reaction energies (0.13 and 0.28 eV), whose searches probably found different products. The other 2 weren't compared. RPBE has no dispersion term, so can put a state that dispersion binds, as it does a large adsorbed molecule, far too high. The methods' agreement is therefore also counted without it. A value “on a cluster” is a hybrid's on the slab, corrected to the named method on a cluster that is cut from it, and so isn't independent of that hybrid's."], "members": [{"member": "to *N (a back bond)", "note": "Its own record lists a doubt. Its saddle is very loose, or another motion's.", "r²SCAN+rVV10": 2.15, "CCSD(T) on a cluster": 2.27, "HSE06-D3(BJ)": 2.25, "rev-vdW-DF2": 2.09, "RPBE": 2.45, "ωB97M-V on a cluster": 2.21}, {"member": "to *NH (a back bond)", "note": "Its own record lists a doubt. The bond may stay as a dative one, so this is an addition across it.", "r²SCAN+rVV10": 1.99, "CCSD(T) on a cluster": 2.21, "HSE06-D3(BJ)": 2.09, "rev-vdW-DF2": 1.96, "RPBE": 2.39, "ωB97M-V on a cluster": 2.14}], "agreement": {"margin": 0.03, "all methods but CCSD(T) on a cluster and RPBE and ωB97M-V on a cluster": {"on_each_member's_sign": {"agree": 2, "disagree": 0}, "on_each_pair's_order": {"agree": 1, "disagree": 0}}, "all methods": {"on_each_member's_sign": {"agree": 2, "disagree": 0}, "on_each_pair's_order": {"agree": 1, "disagree": 0}}, "HSE06-D3(BJ) against r²SCAN+rVV10": {"on_each_member's_sign": {"agree": 2, "disagree": 0}, "on_each_pair's_order": {"agree": 1, "disagree": 0}, "mean_difference": 0.1, "mean_absolute_difference_as_percent_of_the_mean_size": 4.8, "mean_absolute_difference_in_changes_between_members_as_percent_of_their_mean_size": 0.0}, "rev-vdW-DF2 against r²SCAN+rVV10": {"on_each_member's_sign": {"agree": 2, "disagree": 0}, "on_each_pair's_order": {"agree": 1, "disagree": 0}, "mean_difference": -0.045, "mean_absolute_difference_as_percent_of_the_mean_size": 2.2, "mean_absolute_difference_in_changes_between_members_as_percent_of_their_mean_size": 18.8}, "CCSD(T) on a cluster against r²SCAN+rVV10": {"on_each_member's_sign": {"agree": 2, "disagree": 0}, "on_each_pair's_order": {"agree": 1, "disagree": 0}, "mean_difference": 0.17, "mean_absolute_difference_as_percent_of_the_mean_size": 8.2, "mean_absolute_difference_in_changes_between_members_as_percent_of_their_mean_size": 62.5}, "RPBE against r²SCAN+rVV10": {"on_each_member's_sign": {"agree": 2, "disagree": 0}, "on_each_pair's_order": {"agree": 1, "disagree": 0}, "mean_difference": 0.35, "mean_absolute_difference_as_percent_of_the_mean_size": 16.9, "mean_absolute_difference_in_changes_between_members_as_percent_of_their_mean_size": 62.5}, "ωB97M-V on a cluster against r²SCAN+rVV10": {"on_each_member's_sign": {"agree": 2, "disagree": 0}, "on_each_pair's_order": {"agree": 1, "disagree": 0}, "mean_difference": 0.105, "mean_absolute_difference_as_percent_of_the_mean_size": 5.1, "mean_absolute_difference_in_changes_between_members_as_percent_of_their_mean_size": 56.3}}}, {"quantity": "the largest rise on the whole way from the reactants to the products, any desorption included, in eV", "methods_and_checks": ["Plane-wave PAW DFT on slabs in VASP 6.6.1, with no zero-point terms. A learned potential proposed the structures, r²SCAN+rVV10 converged them, and any other method is a single point on those. Where 17 saddles from the same search were set against experiments, mostly for small molecules on silicon and metals, r²SCAN+rVV10's energy from the gas was off by 0.38 eV on average (70% of their mean size), and too low in 16. Against seven measured activation energies of eliminations from silanes, halodisilanes and germanes in the gas, r²SCAN+rVV10 with zero-point terms was off by 0.18 eV on average (8%), and missed our mark on the changes between like reactions (0.28 eV off, or about 100% of their mean size). On those molecules ωB97M-V (7%) and CCSD(T) (5%) met our marks. The highest step of one atom's removal didn't predict the measured activation energies of eight whole etches of Si and SiO₂, and missed our mark. Three of those, all by halogens or their atoms, had a stage for which no path to a stable product was found, and the other five were off by 0.8 eV on average (about 80%). These checks, and any counts of repeated searches, are from calculations in our DFT code, another code. The quickest 26 of 28 steps that were searched afresh in both codes had the same sort of outcome, though in one a search found only a part of the path. Their r²SCAN+rVV10 barriers and other energies differed by a mean 0.018 eV (under 2%), and by at most 0.05 eV but for two reaction energies (0.13 and 0.28 eV), whose searches probably found different products. The other 2 weren't compared. RPBE has no dispersion term, so can put a state that dispersion binds, as it does a large adsorbed molecule, far too high. The methods' agreement is therefore also counted without it. A value “on a cluster” is a hybrid's on the slab, corrected to the named method on a cluster that is cut from it, and so isn't independent of that hybrid's."], "members": [{"member": "to *N (a back bond)", "note": "Its own record lists a doubt. Its saddle is very loose, or another motion's.", "r²SCAN+rVV10": 2.15, "CCSD(T) on a cluster": 2.27, "HSE06-D3(BJ)": 2.25, "rev-vdW-DF2": 2.09, "RPBE": 2.45, "ωB97M-V on a cluster": 2.21}, {"member": "to *NH (a back bond)", "note": "Its own record lists a doubt. The bond may stay as a dative one, so this is an addition across it.", "r²SCAN+rVV10": 1.99, "CCSD(T) on a cluster": 2.21, "HSE06-D3(BJ)": 2.09, "rev-vdW-DF2": 1.96, "RPBE": 2.39, "ωB97M-V on a cluster": 2.14}], "agreement": {"margin": 0.03, "all methods but CCSD(T) on a cluster and RPBE and ωB97M-V on a cluster": {"on_each_member's_sign": {"agree": 2, "disagree": 0}, "on_each_pair's_order": {"agree": 1, "disagree": 0}}, "all methods": {"on_each_member's_sign": {"agree": 2, "disagree": 0}, "on_each_pair's_order": {"agree": 1, "disagree": 0}}, "HSE06-D3(BJ) against r²SCAN+rVV10": {"on_each_member's_sign": {"agree": 2, "disagree": 0}, "on_each_pair's_order": {"agree": 1, "disagree": 0}, "mean_difference": 0.1, "mean_absolute_difference_as_percent_of_the_mean_size": 4.8, "mean_absolute_difference_in_changes_between_members_as_percent_of_their_mean_size": 0.0}, "rev-vdW-DF2 against r²SCAN+rVV10": {"on_each_member's_sign": {"agree": 2, "disagree": 0}, "on_each_pair's_order": {"agree": 1, "disagree": 0}, "mean_difference": -0.045, "mean_absolute_difference_as_percent_of_the_mean_size": 2.2, "mean_absolute_difference_in_changes_between_members_as_percent_of_their_mean_size": 18.8}, "CCSD(T) on a cluster against r²SCAN+rVV10": {"on_each_member's_sign": {"agree": 2, "disagree": 0}, "on_each_pair's_order": {"agree": 1, "disagree": 0}, "mean_difference": 0.17, "mean_absolute_difference_as_percent_of_the_mean_size": 8.2, "mean_absolute_difference_in_changes_between_members_as_percent_of_their_mean_size": 62.5}, "RPBE against r²SCAN+rVV10": {"on_each_member's_sign": {"agree": 2, "disagree": 0}, "on_each_pair's_order": {"agree": 1, "disagree": 0}, "mean_difference": 0.35, "mean_absolute_difference_as_percent_of_the_mean_size": 16.9, "mean_absolute_difference_in_changes_between_members_as_percent_of_their_mean_size": 62.5}, "ωB97M-V on a cluster against r²SCAN+rVV10": {"on_each_member's_sign": {"agree": 2, "disagree": 0}, "on_each_pair's_order": {"agree": 1, "disagree": 0}, "mean_difference": 0.105, "mean_absolute_difference_as_percent_of_the_mean_size": 5.1, "mean_absolute_difference_in_changes_between_members_as_percent_of_their_mean_size": 56.3}}}, {"quantity": "the saddle's energy from the gas, in eV", "methods_and_checks": ["Plane-wave PAW DFT on slabs in VASP 6.6.1, with no zero-point terms. A learned potential proposed the structures, r²SCAN+rVV10 converged them, and any other method is a single point on those. Where 17 saddles from the same search were set against experiments, mostly for small molecules on silicon and metals, r²SCAN+rVV10's energy from the gas was off by 0.38 eV on average (70% of their mean size), and too low in 16. Against seven measured activation energies of eliminations from silanes, halodisilanes and germanes in the gas, r²SCAN+rVV10 with zero-point terms was off by 0.18 eV on average (8%), and missed our mark on the changes between like reactions (0.28 eV off, or about 100% of their mean size). On those molecules ωB97M-V (7%) and CCSD(T) (5%) met our marks. The highest step of one atom's removal didn't predict the measured activation energies of eight whole etches of Si and SiO₂, and missed our mark. Three of those, all by halogens or their atoms, had a stage for which no path to a stable product was found, and the other five were off by 0.8 eV on average (about 80%). These checks, and any counts of repeated searches, are from calculations in our DFT code, another code. The quickest 26 of 28 steps that were searched afresh in both codes had the same sort of outcome, though in one a search found only a part of the path. Their r²SCAN+rVV10 barriers and other energies differed by a mean 0.018 eV (under 2%), and by at most 0.05 eV but for two reaction energies (0.13 and 0.28 eV), whose searches probably found different products. The other 2 weren't compared. RPBE has no dispersion term, so can put a state that dispersion binds, as it does a large adsorbed molecule, far too high. The methods' agreement is therefore also counted without it. A value “on a cluster” is a hybrid's on the slab, corrected to the named method on a cluster that is cut from it, and so isn't independent of that hybrid's."], "members": [{"member": "to *N (a back bond)", "note": "Its own record lists a doubt. Its saddle is very loose, or another motion's.", "r²SCAN+rVV10": 1.59, "CCSD(T) on a cluster": 1.75, "HSE06-D3(BJ)": 1.72, "rev-vdW-DF2": 1.56, "RPBE": 2.2, "ωB97M-V on a cluster": 1.68}, {"member": "to *NH (a back bond)", "note": "Its own record lists a doubt. The bond may stay as a dative one, so this is an addition across it.", "r²SCAN+rVV10": 1.43, "CCSD(T) on a cluster": 1.7, "HSE06-D3(BJ)": 1.56, "rev-vdW-DF2": 1.43, "RPBE": 2.14, "ωB97M-V on a cluster": 1.62}], "agreement": {"margin": 0.03, "all methods but CCSD(T) on a cluster and RPBE and ωB97M-V on a cluster": {"on_each_member's_sign": {"agree": 2, "disagree": 0}, "on_each_pair's_order": {"agree": 1, "disagree": 0}}, "all methods": {"on_each_member's_sign": {"agree": 2, "disagree": 0}, "on_each_pair's_order": {"agree": 1, "disagree": 0}}, "HSE06-D3(BJ) against r²SCAN+rVV10": {"on_each_member's_sign": {"agree": 2, "disagree": 0}, "on_each_pair's_order": {"agree": 1, "disagree": 0}, "mean_difference": 0.13, "mean_absolute_difference_as_percent_of_the_mean_size": 8.6, "mean_absolute_difference_in_changes_between_members_as_percent_of_their_mean_size": 0.0}, "rev-vdW-DF2 against r²SCAN+rVV10": {"on_each_member's_sign": {"agree": 2, "disagree": 0}, "on_each_pair's_order": {"agree": 1, "disagree": 0}, "mean_difference": -0.015, "mean_absolute_difference_as_percent_of_the_mean_size": 1.0, "mean_absolute_difference_in_changes_between_members_as_percent_of_their_mean_size": 18.8}, "CCSD(T) on a cluster against r²SCAN+rVV10": {"on_each_member's_sign": {"agree": 2, "disagree": 0}, "on_each_pair's_order": {"agree": 1, "disagree": 0}, "mean_difference": 0.215, "mean_absolute_difference_as_percent_of_the_mean_size": 14.2, "mean_absolute_difference_in_changes_between_members_as_percent_of_their_mean_size": 68.8}, "RPBE against r²SCAN+rVV10": {"on_each_member's_sign": {"agree": 2, "disagree": 0}, "on_each_pair's_order": {"agree": 1, "disagree": 0}, "mean_difference": 0.66, "mean_absolute_difference_as_percent_of_the_mean_size": 43.7, "mean_absolute_difference_in_changes_between_members_as_percent_of_their_mean_size": 62.5}, "ωB97M-V on a cluster against r²SCAN+rVV10": {"on_each_member's_sign": {"agree": 2, "disagree": 0}, "on_each_pair's_order": {"agree": 1, "disagree": 0}, "mean_difference": 0.14, "mean_absolute_difference_as_percent_of_the_mean_size": 9.3, "mean_absolute_difference_in_changes_between_members_as_percent_of_their_mean_size": 62.5}}}, {"quantity": "the adsorption energy, in eV", "methods_and_checks": ["Plane-wave PAW DFT on slabs in VASP 6.6.1, with no zero-point terms. A learned potential proposed the structures, r²SCAN+rVV10 converged them, and any other method is a single point on those. Where 17 saddles from the same search were set against experiments, mostly for small molecules on silicon and metals, r²SCAN+rVV10's energy from the gas was off by 0.38 eV on average (70% of their mean size), and too low in 16. Against seven measured activation energies of eliminations from silanes, halodisilanes and germanes in the gas, r²SCAN+rVV10 with zero-point terms was off by 0.18 eV on average (8%), and missed our mark on the changes between like reactions (0.28 eV off, or about 100% of their mean size). On those molecules ωB97M-V (7%) and CCSD(T) (5%) met our marks. The highest step of one atom's removal didn't predict the measured activation energies of eight whole etches of Si and SiO₂, and missed our mark. Three of those, all by halogens or their atoms, had a stage for which no path to a stable product was found, and the other five were off by 0.8 eV on average (about 80%). These checks, and any counts of repeated searches, are from calculations in our DFT code, another code. The quickest 26 of 28 steps that were searched afresh in both codes had the same sort of outcome, though in one a search found only a part of the path. Their r²SCAN+rVV10 barriers and other energies differed by a mean 0.018 eV (under 2%), and by at most 0.05 eV but for two reaction energies (0.13 and 0.28 eV), whose searches probably found different products. The other 2 weren't compared. RPBE has no dispersion term, so can put a state that dispersion binds, as it does a large adsorbed molecule, far too high. The methods' agreement is therefore also counted without it. A value “on a cluster” is a hybrid's on the slab, corrected to the named method on a cluster that is cut from it, and so isn't independent of that hybrid's."], "members": [{"member": "to *N (a back bond)", "note": "Its own record lists a doubt.", "r²SCAN+rVV10": -0.56, "CCSD(T) on a cluster": -0.52, "HSE06-D3(BJ)": -0.53, "rev-vdW-DF2": -0.53, "RPBE": -0.25, "ωB97M-V on a cluster": -0.53}, {"member": "to *NH (a back bond)", "note": "Its own record lists a doubt. The bond may stay as a dative one, so this is an addition across it.", "r²SCAN+rVV10": -0.56, "CCSD(T) on a cluster": -0.51, "HSE06-D3(BJ)": -0.53, "rev-vdW-DF2": -0.53, "RPBE": -0.25, "ωB97M-V on a cluster": -0.52}], "agreement": {"margin": 0.03, "all methods but CCSD(T) on a cluster and RPBE and ωB97M-V on a cluster": {"on_each_member's_sign": {"agree": 2, "disagree": 0}, "on_each_pair's_order": {"agree": 0, "disagree": 0, "too_close_to_tell": 1}}, "all methods": {"on_each_member's_sign": {"agree": 2, "disagree": 0}, "on_each_pair's_order": {"agree": 0, "disagree": 0, "too_close_to_tell": 1}}, "HSE06-D3(BJ) against r²SCAN+rVV10": {"on_each_member's_sign": {"agree": 2, "disagree": 0}, "on_each_pair's_order": {"agree": 0, "disagree": 0, "too_close_to_tell": 1}, "mean_difference": 0.03, "mean_absolute_difference_as_percent_of_the_mean_size": 5.4, "mean_absolute_difference_in_changes_between_members_as_percent_of_their_mean_size": null}, "rev-vdW-DF2 against r²SCAN+rVV10": {"on_each_member's_sign": {"agree": 2, "disagree": 0}, "on_each_pair's_order": {"agree": 0, "disagree": 0, "too_close_to_tell": 1}, "mean_difference": 0.03, "mean_absolute_difference_as_percent_of_the_mean_size": 5.4, "mean_absolute_difference_in_changes_between_members_as_percent_of_their_mean_size": null}, "CCSD(T) on a cluster against r²SCAN+rVV10": {"on_each_member's_sign": {"agree": 2, "disagree": 0}, "on_each_pair's_order": {"agree": 0, "disagree": 0, "too_close_to_tell": 1}, "mean_difference": 0.045, "mean_absolute_difference_as_percent_of_the_mean_size": 8.0, "mean_absolute_difference_in_changes_between_members_as_percent_of_their_mean_size": null}, "RPBE against r²SCAN+rVV10": {"on_each_member's_sign": {"agree": 2, "disagree": 0}, "on_each_pair's_order": {"agree": 0, "disagree": 0, "too_close_to_tell": 1}, "mean_difference": 0.31, "mean_absolute_difference_as_percent_of_the_mean_size": 55.4, "mean_absolute_difference_in_changes_between_members_as_percent_of_their_mean_size": null}, "ωB97M-V on a cluster against r²SCAN+rVV10": {"on_each_member's_sign": {"agree": 2, "disagree": 0}, "on_each_pair's_order": {"agree": 0, "disagree": 0, "too_close_to_tell": 1}, "mean_difference": 0.035, "mean_absolute_difference_as_percent_of_the_mean_size": 6.3, "mean_absolute_difference_in_changes_between_members_as_percent_of_their_mean_size": null}}}, {"quantity": "the reaction energy, in eV", "methods_and_checks": ["Plane-wave PAW DFT on slabs in VASP 6.6.1, with no zero-point terms. A learned potential proposed the structures, r²SCAN+rVV10 converged them, and any other method is a single point on those. Where 17 saddles from the same search were set against experiments, mostly for small molecules on silicon and metals, r²SCAN+rVV10's energy from the gas was off by 0.38 eV on average (70% of their mean size), and too low in 16. Against seven measured activation energies of eliminations from silanes, halodisilanes and germanes in the gas, r²SCAN+rVV10 with zero-point terms was off by 0.18 eV on average (8%), and missed our mark on the changes between like reactions (0.28 eV off, or about 100% of their mean size). On those molecules ωB97M-V (7%) and CCSD(T) (5%) met our marks. The highest step of one atom's removal didn't predict the measured activation energies of eight whole etches of Si and SiO₂, and missed our mark. Three of those, all by halogens or their atoms, had a stage for which no path to a stable product was found, and the other five were off by 0.8 eV on average (about 80%). These checks, and any counts of repeated searches, are from calculations in our DFT code, another code. The quickest 26 of 28 steps that were searched afresh in both codes had the same sort of outcome, though in one a search found only a part of the path. Their r²SCAN+rVV10 barriers and other energies differed by a mean 0.018 eV (under 2%), and by at most 0.05 eV but for two reaction energies (0.13 and 0.28 eV), whose searches probably found different products. The other 2 weren't compared. RPBE has no dispersion term, so can put a state that dispersion binds, as it does a large adsorbed molecule, far too high. The methods' agreement is therefore also counted without it. A value “on a cluster” is a hybrid's on the slab, corrected to the named method on a cluster that is cut from it, and so isn't independent of that hybrid's."], "members": [{"member": "to *N (a back bond)", "note": "Its own record lists a doubt. It's to the lowest product found, which is at another bond or site than the path. The path's own is +0.88 eV in r²SCAN+rVV10.", "r²SCAN+rVV10": 0.03, "HSE06-D3(BJ)": 0.19, "rev-vdW-DF2": 0.14, "RPBE": 0.53}, {"member": "to *NH (a back bond)", "note": "Its own record lists a doubt. The bond may stay as a dative one, so this is an addition across it.", "r²SCAN+rVV10": 0.96, "CCSD(T) on a cluster": 1.08, "HSE06-D3(BJ)": 1.08, "rev-vdW-DF2": 0.98, "RPBE": 1.73, "ωB97M-V on a cluster": 1.05}], "agreement": {"margin": 0.03, "all methods but RPBE and CCSD(T) on a cluster and ωB97M-V on a cluster": {"on_each_member's_sign": {"agree": 1, "disagree": 0, "too_close_to_tell": 1}, "on_each_pair's_order": {"agree": 1, "disagree": 0}}, "all methods": {"on_each_member's_sign": {"agree": 1, "disagree": 0, "too_close_to_tell": 1}, "on_each_pair's_order": {"agree": 1, "disagree": 0}}, "HSE06-D3(BJ) against r²SCAN+rVV10": {"on_each_member's_sign": {"agree": 1, "disagree": 0, "too_close_to_tell": 1}, "on_each_pair's_order": {"agree": 1, "disagree": 0}, "mean_difference": 0.14, "mean_absolute_difference_as_percent_of_the_mean_size": 28.3, "mean_absolute_difference_in_changes_between_members_as_percent_of_their_mean_size": 4.3}, "rev-vdW-DF2 against r²SCAN+rVV10": {"on_each_member's_sign": {"agree": 1, "disagree": 0, "too_close_to_tell": 1}, "on_each_pair's_order": {"agree": 1, "disagree": 0}, "mean_difference": 0.065, "mean_absolute_difference_as_percent_of_the_mean_size": 13.1, "mean_absolute_difference_in_changes_between_members_as_percent_of_their_mean_size": 9.7}, "RPBE against r²SCAN+rVV10": {"on_each_member's_sign": {"agree": 1, "disagree": 0, "too_close_to_tell": 1}, "on_each_pair's_order": {"agree": 1, "disagree": 0}, "mean_difference": 0.635, "mean_absolute_difference_as_percent_of_the_mean_size": 128.3, "mean_absolute_difference_in_changes_between_members_as_percent_of_their_mean_size": 29.0}}}]}